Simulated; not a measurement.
{"formula": "La3SnO2", "space_group": "I4/mmm", "property": "surface energy and work function", "of": {"face": "(1 0 1)", "termination": "half a plane of Sn, with La at 1.12 Å beneath it as cut"}, "method": {"name": "r²SCAN on a slab", "program": "dft", "known_error": "In our r²SCAN tests, work functions were 0.2 eV too low on average and up to 0.7 (37 faces of 16 crystals), and five elements' mean surface energies within 21% of measurement; compounds' are untested."}, "notes": ["The surface stress is rough: in our test on one face of a metal, it went from 0.8 to 1.9 N/m with the mesh and the thickness.", "The cut leaves half of one plane on each side, and a face that ends in a whole plane can have very different values.", "The cut breaks 18.9 La–Sn (3.41 to 3.90 Å), 12.6 La–La (3.41 to 3.90 Å) and 6.3 La–O (2.50 Å) bonds per nm², for the two new faces together.", "The slab is bare and stoichiometric. A learned potential (PET-OMat) chose its cut and starting positions, from which r²SCAN relaxed it. A reconstruction may have been missed, and no other thickness was tried.", "The values leave out spin–orbit coupling."], "structure": {"cell": {"a": 4.827, "c": 12.23}, "sites": [["La", "2a", 0, 0, 0], ["La", "4d", 0, 0.5, 0.25], ["Sn", "2b", 0, 0, 0.5], ["O", "4e", 0, 0, 0.1968]], "relaxed_in": "r²SCAN", "starting_structure": "a calculated one from the Alexandria database", "slab": {"atoms": 36, "thickness_A": 13.5, "surface_cell": {"a": 7.0, "b": 9.65, "gamma": 69.8}}}, "values": {"surface_energy_J_per_m2": 0.89, "work_function_eV": 3.05, "tensile_surface_stress_averaged_over_directions_N_per_m": 1.7, "outer_atoms_move_out_from_slab_middle_A": {"Sn": -0.29}}, "ground_state": {"method": "r²SCAN", "program": "dft", "energy_above_hull_meV_per_atom": 16, "magnetic_order": "none"}, "run_times": {"this_property": ["The learned potential PET-OMat, first guess at the structure, which DFT may not use (6 atoms): 8 s on 4 vCPUs (AMD EPYC).", "The learned potential PET-OMat, screening and relaxations of candidate slabs, 3 runs (at most 112 atoms): from 52 s (1 face) to 5.3 min (12 faces) on 16 vCPUs (AMD EPYC), summing to 7.8 min.", "r²SCAN relaxation in a fixed cell, 4 runs (cell with vacuum, 6 steps): from 30 s (18 atoms, 64 k-points) to 93 s (36 atoms, 24 k-points) on 16 vCPUs (AMD EPYC), summing to 4.7 min.", "r²SCAN single point, 7 runs: from 23 s (12 atoms, 704 k-points) to 70 s (36 atoms, 48 k-points, cell with vacuum) on 16 vCPUs (AMD EPYC), summing to 5.0 min.", "r²SCAN single point (6 atoms, 1,584 k-points): 53 s on 4 vCPUs (AMD EPYC).", "Together these used 4.7 vCPU-hours.", "These runs were for 4 cuts of its faces together."]}}